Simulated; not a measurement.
{"series": "F going under CsCl-type RuSi(110)", "what_changes": "the coverage", "about": "These values are gathered from the members' own records, and the series may have further members that aren't given here. A pair of members is compared in the methods that have both. The methods disagree on it if two put it in opposite orders, each by more than any stated margin, and it's otherwise too close to tell if one is within that margin. Signs are counted likewise. A percentage is null where the mean size is within the margin. Agreement between methods doesn't show that they're right.", "quantities": [{"quantity": "the shallow state's energy over that on the face, in eV", "methods_and_checks": ["Plane-wave PAW DFT in VASP 6.6.1, with its usual datasets at 450 eV. rev-vdW-DF2 made the structures, from the proposals of the learned potential PET-MAD. RPBE, BEEF-vdW and r²SCAN+rVV10 are single points on those, with all lengths scaled to each one's own lattice. The face is an ideal one, in a small cell with no other defect, and energies are electronic unless they say otherwise. The shallow zone is the first 2 to 3 Å under the face, and the deep one the next as many. The values are for one atom going under, while any others stay on the face. Our check against measurements, mostly quoted ones, had only lone atoms in pure metals, with no halogen and only two on a lattice site. It added the interstitials' zero-point energies. For the deepest H's energy against the enthalpy of solution in the bulk, in 14 cases (H), rev-vdW-DF2 was off by a mean 0.11 eV (24% of their mean size), and by 21% in the changes between them, which met our mark. The first figure is 42% in RPBE, 52% in BEEF-vdW and 23% in r²SCAN+rVV10. For the face's state against the deepest, beside the enthalpy of segregation, in 15 cases (C, S, Si and H), rev-vdW-DF2 was off by a mean 0.29 eV (23% of their mean size), and by 56% in the changes between them, which missed our mark. The first figure is 25% in RPBE, 25% in BEEF-vdW and 30% in r²SCAN+rVV10. Those on a lattice site were off by 0.70 eV (50%) and 0.75 eV (79%), against measurements that we had marked beforehand as weak. For the barriers against measured ones, most of which are of diffusion in the bulk and were set beside the inner hop's, in 15 cases (C, H, N and O), rev-vdW-DF2 was off by a mean 0.24 eV (18% of their mean size), and by 34% in the changes between them, which missed our mark. The first figure is 17% in RPBE, 19% in BEEF-vdW and 19% in r²SCAN+rVV10."], "members": [{"member": "1.4 on each nm²", "note": "The shallow and deep states lie at nearly one depth, on either side of the zones' boundary. The shallow state has one of the film's atoms 1.3 Å off its site, so its energy includes that rearrangement. The shallow state isn't the lowest that was found. A structure with one of the film's atoms moved by over 1.5 Å lies 0.16 eV lower, in rev-vdW-DF2 on the structures' mesh, and such structures weren't sought for themselves. The top before the shallow state is mainly a motion of other atoms than the one that goes in, so its prefactors are rough. The top before the deep state is mainly a motion of other atoms than the one that goes in, so its prefactors are rough.", "rev-vdW-DF2": 5.09, "RPBE": 5.33, "BEEF-vdW": 5.27, "r²SCAN+rVV10": 5.47}, {"member": "9.6 on each nm²", "note": "The state on the face isn't the lowest that was found. A structure with a further guest on another site lies 0.77 eV lower, in rev-vdW-DF2 on the structures' mesh, and such structures weren't sought for themselves. The shallow state has one of the film's atoms 1.2 Å off its site, so its energy includes that rearrangement. The shallow state isn't the lowest that was found. A structure with one of the film's atoms moved by over 1.5 Å lies 1.44 eV lower, in rev-vdW-DF2 on the structures' mesh, and such structures weren't sought for themselves.", "rev-vdW-DF2": 3.69, "RPBE": 3.69, "BEEF-vdW": 3.72, "r²SCAN+rVV10": 4.02}], "agreement": {"margin": 0.05, "all methods": {"on_each_member's_sign": {"agree": 2, "disagree": 0}, "on_each_pair's_order": {"agree": 1, "disagree": 0}}, "RPBE against rev-vdW-DF2": {"on_each_member's_sign": {"agree": 2, "disagree": 0}, "on_each_pair's_order": {"agree": 1, "disagree": 0}, "mean_difference": 0.12, "mean_absolute_difference_as_percent_of_the_mean_size": 2.7, "mean_absolute_difference_in_changes_between_members_as_percent_of_their_mean_size": 17.1}, "BEEF-vdW against rev-vdW-DF2": {"on_each_member's_sign": {"agree": 2, "disagree": 0}, "on_each_pair's_order": {"agree": 1, "disagree": 0}, "mean_difference": 0.105, "mean_absolute_difference_as_percent_of_the_mean_size": 2.4, "mean_absolute_difference_in_changes_between_members_as_percent_of_their_mean_size": 10.7}, "r²SCAN+rVV10 against rev-vdW-DF2": {"on_each_member's_sign": {"agree": 2, "disagree": 0}, "on_each_pair's_order": {"agree": 1, "disagree": 0}, "mean_difference": 0.355, "mean_absolute_difference_as_percent_of_the_mean_size": 8.1, "mean_absolute_difference_in_changes_between_members_as_percent_of_their_mean_size": 3.6}}}, {"quantity": "the deep state's energy over that on the face, in eV", "methods_and_checks": ["Plane-wave PAW DFT in VASP 6.6.1, with its usual datasets at 450 eV. rev-vdW-DF2 made the structures, from the proposals of the learned potential PET-MAD. RPBE, BEEF-vdW and r²SCAN+rVV10 are single points on those, with all lengths scaled to each one's own lattice. The face is an ideal one, in a small cell with no other defect, and energies are electronic unless they say otherwise. The shallow zone is the first 2 to 3 Å under the face, and the deep one the next as many. The values are for one atom going under, while any others stay on the face. Our check against measurements, mostly quoted ones, had only lone atoms in pure metals, with no halogen and only two on a lattice site. It added the interstitials' zero-point energies. For the deepest H's energy against the enthalpy of solution in the bulk, in 14 cases (H), rev-vdW-DF2 was off by a mean 0.11 eV (24% of their mean size), and by 21% in the changes between them, which met our mark. The first figure is 42% in RPBE, 52% in BEEF-vdW and 23% in r²SCAN+rVV10. For the face's state against the deepest, beside the enthalpy of segregation, in 15 cases (C, S, Si and H), rev-vdW-DF2 was off by a mean 0.29 eV (23% of their mean size), and by 56% in the changes between them, which missed our mark. The first figure is 25% in RPBE, 25% in BEEF-vdW and 30% in r²SCAN+rVV10. Those on a lattice site were off by 0.70 eV (50%) and 0.75 eV (79%), against measurements that we had marked beforehand as weak. For the barriers against measured ones, most of which are of diffusion in the bulk and were set beside the inner hop's, in 15 cases (C, H, N and O), rev-vdW-DF2 was off by a mean 0.24 eV (18% of their mean size), and by 34% in the changes between them, which missed our mark. The first figure is 17% in RPBE, 19% in BEEF-vdW and 19% in r²SCAN+rVV10."], "members": [{"member": "1.4 on each nm²", "note": "The shallow and deep states lie at nearly one depth, on either side of the zones' boundary. The shallow state has one of the film's atoms 1.3 Å off its site, so its energy includes that rearrangement. The shallow state isn't the lowest that was found. A structure with one of the film's atoms moved by over 1.5 Å lies 0.16 eV lower, in rev-vdW-DF2 on the structures' mesh, and such structures weren't sought for themselves. The top before the shallow state is mainly a motion of other atoms than the one that goes in, so its prefactors are rough. The top before the deep state is mainly a motion of other atoms than the one that goes in, so its prefactors are rough.", "rev-vdW-DF2": 4.97, "RPBE": 5.27, "BEEF-vdW": 5.14, "r²SCAN+rVV10": 5.39}, {"member": "5.5 on each nm²", "note": "The state on the face isn't the lowest that was found. A structure with a further guest on another site lies 0.13 eV lower, in rev-vdW-DF2 on the structures' mesh, and such structures weren't sought for themselves. The deep state has one of the film's atoms 1.4 Å off its site, so its energy includes that rearrangement. The deep state isn't the lowest that was found. A structure with one of the film's atoms moved by over 1.5 Å lies 0.86 eV lower, in rev-vdW-DF2 on the structures' mesh, and such structures weren't sought for themselves. The top before the deep state may be too high, as another route couldn't be settled in DFT. Its proposed saddle didn't converge. The top before the deep state has a minimum on its outer side that lies 0.13 eV under that side's state, so the barrier from there is that much higher.", "rev-vdW-DF2": 4.37, "RPBE": 4.58, "BEEF-vdW": 4.6, "r²SCAN+rVV10": 4.68}, {"member": "9.6 on each nm²", "note": "The state on the face isn't the lowest that was found. A structure with a further guest on another site lies 0.77 eV lower, in rev-vdW-DF2 on the structures' mesh, and such structures weren't sought for themselves. The shallow state has one of the film's atoms 1.2 Å off its site, so its energy includes that rearrangement. The shallow state isn't the lowest that was found. A structure with one of the film's atoms moved by over 1.5 Å lies 1.44 eV lower, in rev-vdW-DF2 on the structures' mesh, and such structures weren't sought for themselves.", "rev-vdW-DF2": 3.55, "RPBE": 3.61, "BEEF-vdW": 3.62, "r²SCAN+rVV10": 3.91}], "agreement": {"margin": 0.05, "all methods": {"on_each_member's_sign": {"agree": 3, "disagree": 0}, "on_each_pair's_order": {"agree": 3, "disagree": 0}}, "RPBE against rev-vdW-DF2": {"on_each_member's_sign": {"agree": 3, "disagree": 0}, "on_each_pair's_order": {"agree": 3, "disagree": 0}, "mean_difference": 0.19, "mean_absolute_difference_as_percent_of_the_mean_size": 4.4, "mean_absolute_difference_in_changes_between_members_as_percent_of_their_mean_size": 16.9}, "BEEF-vdW against rev-vdW-DF2": {"on_each_member's_sign": {"agree": 3, "disagree": 0}, "on_each_pair's_order": {"agree": 3, "disagree": 0}, "mean_difference": 0.157, "mean_absolute_difference_as_percent_of_the_mean_size": 3.6, "mean_absolute_difference_in_changes_between_members_as_percent_of_their_mean_size": 11.3}, "r²SCAN+rVV10 against rev-vdW-DF2": {"on_each_member's_sign": {"agree": 3, "disagree": 0}, "on_each_pair's_order": {"agree": 3, "disagree": 0}, "mean_difference": 0.363, "mean_absolute_difference_as_percent_of_the_mean_size": 8.5, "mean_absolute_difference_in_changes_between_members_as_percent_of_their_mean_size": 7.7}}}, {"quantity": "the barrier from the face to the shallow state, in eV", "methods_and_checks": ["Plane-wave PAW DFT in VASP 6.6.1, with its usual datasets at 450 eV. rev-vdW-DF2 made the structures, from the proposals of the learned potential PET-MAD. RPBE, BEEF-vdW and r²SCAN+rVV10 are single points on those, with all lengths scaled to each one's own lattice. The face is an ideal one, in a small cell with no other defect, and energies are electronic unless they say otherwise. The shallow zone is the first 2 to 3 Å under the face, and the deep one the next as many. The values are for one atom going under, while any others stay on the face. Our check against measurements, mostly quoted ones, had only lone atoms in pure metals, with no halogen and only two on a lattice site. It added the interstitials' zero-point energies. For the deepest H's energy against the enthalpy of solution in the bulk, in 14 cases (H), rev-vdW-DF2 was off by a mean 0.11 eV (24% of their mean size), and by 21% in the changes between them, which met our mark. The first figure is 42% in RPBE, 52% in BEEF-vdW and 23% in r²SCAN+rVV10. For the face's state against the deepest, beside the enthalpy of segregation, in 15 cases (C, S, Si and H), rev-vdW-DF2 was off by a mean 0.29 eV (23% of their mean size), and by 56% in the changes between them, which missed our mark. The first figure is 25% in RPBE, 25% in BEEF-vdW and 30% in r²SCAN+rVV10. Those on a lattice site were off by 0.70 eV (50%) and 0.75 eV (79%), against measurements that we had marked beforehand as weak. For the barriers against measured ones, most of which are of diffusion in the bulk and were set beside the inner hop's, in 15 cases (C, H, N and O), rev-vdW-DF2 was off by a mean 0.24 eV (18% of their mean size), and by 34% in the changes between them, which missed our mark. The first figure is 17% in RPBE, 19% in BEEF-vdW and 19% in r²SCAN+rVV10."], "members": [{"member": "1.4 on each nm²", "note": "The shallow and deep states lie at nearly one depth, on either side of the zones' boundary. The shallow state has one of the film's atoms 1.3 Å off its site, so its energy includes that rearrangement. The shallow state isn't the lowest that was found. A structure with one of the film's atoms moved by over 1.5 Å lies 0.16 eV lower, in rev-vdW-DF2 on the structures' mesh, and such structures weren't sought for themselves. The top before the shallow state is mainly a motion of other atoms than the one that goes in, so its prefactors are rough. The top before the deep state is mainly a motion of other atoms than the one that goes in, so its prefactors are rough.", "rev-vdW-DF2": 5.14, "RPBE": 5.37, "BEEF-vdW": 5.31, "r²SCAN+rVV10": 5.51}, {"member": "9.6 on each nm²", "note": "The state on the face isn't the lowest that was found. A structure with a further guest on another site lies 0.77 eV lower, in rev-vdW-DF2 on the structures' mesh, and such structures weren't sought for themselves. The shallow state has one of the film's atoms 1.2 Å off its site, so its energy includes that rearrangement. The shallow state isn't the lowest that was found. A structure with one of the film's atoms moved by over 1.5 Å lies 1.44 eV lower, in rev-vdW-DF2 on the structures' mesh, and such structures weren't sought for themselves.", "rev-vdW-DF2": 3.87, "RPBE": 3.84, "BEEF-vdW": 3.93, "r²SCAN+rVV10": 4.24}], "agreement": {"margin": 0.05, "all methods": {"on_each_member's_sign": {"agree": 2, "disagree": 0}, "on_each_pair's_order": {"agree": 1, "disagree": 0}}, "RPBE against rev-vdW-DF2": {"on_each_member's_sign": {"agree": 2, "disagree": 0}, "on_each_pair's_order": {"agree": 1, "disagree": 0}, "mean_difference": 0.1, "mean_absolute_difference_as_percent_of_the_mean_size": 2.9, "mean_absolute_difference_in_changes_between_members_as_percent_of_their_mean_size": 20.5}, "BEEF-vdW against rev-vdW-DF2": {"on_each_member's_sign": {"agree": 2, "disagree": 0}, "on_each_pair's_order": {"agree": 1, "disagree": 0}, "mean_difference": 0.115, "mean_absolute_difference_as_percent_of_the_mean_size": 2.6, "mean_absolute_difference_in_changes_between_members_as_percent_of_their_mean_size": 8.7}, "r²SCAN+rVV10 against rev-vdW-DF2": {"on_each_member's_sign": {"agree": 2, "disagree": 0}, "on_each_pair's_order": {"agree": 1, "disagree": 0}, "mean_difference": 0.37, "mean_absolute_difference_as_percent_of_the_mean_size": 8.2, "mean_absolute_difference_in_changes_between_members_as_percent_of_their_mean_size": 0.0}}}]}